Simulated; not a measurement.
{"step": "Ti(Cp)* + H* → Ti* + CpH*", "abbreviations": {"CpH": "cyclopentadiene, C5H6", "Cp": "cyclopentadienyl, C5H5"}, "face": "C49-TiSi₂(021)", "about": "Part of a network of reactions for the thermal atomic layer deposition of TiSi2 on itself. The slab was cut from the crystal at rev-vdW-DF2's lattice (a = 3.537, b = 13.585, c = 3.572 Å), and is 8.6 Å thick, with its lowest 56% of atoms held and Si outermost. In rev-vdW-DF2 it had the lowest surface energy, by only 0.1%, of 34 endings of 9 low-index faces that aren't polar, each in its smallest cell, at chemical potentials midway between those of the film's equilibria with its two neighbouring solids. In rev-vdW-DF2's tests of this slab with Cl, CO and an adatom, a finer k-mesh than the energies' moved an energy of adsorption by up to 0.010 eV (0.7%), a wider cell (where the site was the same) by 0.01 eV (0.8%), and more held layers by 0.04 eV (3.3%), where the percentages are of those energies' mean size. By rev-vdW-DF2's static energies this ending would take up more Si even at the film's Si-poor limit, so a lone fragment here binds to a face that would probably be partly covered. The solid TiSi2 of a cycle's reactions is the usual form, against which this one's static energy is -0.015 eV an atom in rev-vdW-DF2. The film is taken to be this form of the crystal, though it may grow in another, or be amorphous.", "method": "Plane-wave PAW DFT in our DFT code. rev-vdW-DF2 made the structures and vibrations, from starts that learned potentials proposed, and r²SCAN+rVV10, optB88-vdW and RPBE are single points on those structures. optB88-vdW is close kin to rev-vdW-DF2, so their agreement shows little, and RPBE has no dispersion, so it binds large fragments too weakly. A star marks what is adsorbed. Each fragment is alone in its cell on a clean face, where a film that grows is crowded and rough. Energies are electronic, with no zero-point energy unless they say so. The slab is Ti30Si60, with its lowest 50 atoms held, in a cell of 1.36 nm² by 25 Å, with a dipole correction. Its k-mesh is 2×2 shifted for structures and 3×3 for energies, which are extrapolated from a Gaussian smearing of 0.2 eV. Each energy had a search for lower electronic states. rev-vdW-DF2's also tested for a magnet, and the other methods have spin only where it found one. Wavenumbers are with the slab held still, so by the reduced mass the stretch of a bond to one of its atoms is too low, by up to about half where that atom is much the lighter. Reactants and products are each at their lowest found, and apart, from runs that aren't among those timed here. Atoms count as bonded within 1.22 times the sum of their covalent radii plus 0.1 Å, and hollows of different stacking aren't told apart.", "search": "The learned potential PET-MAD began 64 scans, and refined the lowest. DFT tried 1 of the lowest paths, and a lower one may exist. Moves between sites and conformers are taken to be faster than the step. One calculator jumped between all these structures, which is the likely cause of any warning on its trajectory's energy.", "known_errors": ["Against 15 barriers of small molecules on Ru, Rh, Ir and NiAl, derived from measurements (three are those of functionals that match molecular beams, one of them RPBE), the mean absolute error was 0.41 eV (46% of the mean size) in rev-vdW-DF2, 0.50 (55%) in r²SCAN+rVV10, 0.35 (39%) in optB88-vdW and 0.16 (18%) in RPBE. On average rev-vdW-DF2 put the 7 from the gas 0.56 eV (77%) too low, the 5 splittings on the surface 0.29 eV (31%) too low and the 3 recombinations 0.28 eV (22%) too high. In rev-vdW-DF2, 29 differences between them of over 0.2 eV (0.87 on average) were 58% off, and 86% had the right sign. So rev-vdW-DF2 missed our pass mark (0.2 eV and 25%, with differences under 50% off and 85% right in sign). RPBE met it. Trends between faces are barely tested. No measured case had a halogen, a precursor or a large ligand, or was on Mo or a silicide.", "In all 26 whole reactions that were checked against tabulated enthalpies (of metal halides, carbonyls and RuO₄), all four methods put the way from the gaseous precursor to the film too far uphill, by a mean 1.6 to 1.9 eV a molecule (47% to 57% of the mean size). Their spread doesn't show this error, and how it's shared among the steps is unknown.", "A random 162 steps were searched again on PET-MAD alone, about three times as hard and from another seed. In rev-vdW-DF2 its top was over 0.1 eV lower (about 14% of a typical barrier) in 24, and that much higher in 11. Only 10 of the lower ones were converged saddles that lead to the products, and those were at most 0.5 eV lower.", "As a test of the program alone, VASP made r²SCAN+rVV10 single points on the same structures for 1099 steps of smaller fragments without spin. Its barriers differed from our DFT code's by a mean 0.004 eV (0.6% of their mean size), and by at most 0.03."], "outcome": "On the lowest proposed path DFT couldn't converge this step's saddle, so the barrier is only an estimate, which may be too high or too low. The top is no stationary point: DFT relaxed it with its reacting coordinates held where PET-MAD's path was highest, and with springs on any other bond within the adsorbate that was about to part. Its distances from the slab were held too, as a first relaxation slid away from that point or was otherwise unsound. ", "reaction_energy_eV": {"rev-vdW-DF2": 1.91, "r²SCAN+rVV10": 1.95, "optB88-vdW": 1.91, "RPBE": 2.05, "range": "0.14 eV, 7% of their mean size (0.04 eV without RPBE)", "signs": "agree"}, "in_rev-vdW-DF2": {"apart": {"Ti(Cp)*": "Ti to 4 Si and 2 Ti", "H*": "H to 1 Si", "Ti*": "Ti to 4 Si and 2 Ti", "CpH*": "C to 1 Si (×2)"}, "at_the_top": {"bonds_to_the_slab_Å": {"Ti1–Si(s)": [2.45, 2.46, 2.52, 2.82], "Ti1–Ti(s)": [2.77, 2.78]}, "own_bonds_Å": {"C2–C4": 1.46, "C4–C6": 1.36, "C6–C8": 1.5, "C2–C10": 1.36, "C8–C10": 1.5}, "bader_charge_e": 0.93, "bader_charges_e": {"Ti1": 0.95, "C2": -0.05, "C4": -0.04, "C6": -0.06, "C8": 0.0, "C10": -0.05}, "work_function_eV": {"clean": 4.95, "with_it": 4.39}, "d_band_centre_of_the_bonded_atoms_when_clean_eV": 1.01, "largest_move_of_a_slab_atom_Å": 0.2, "wavenumbers_cm-1": "18 30 41 71 93 110 178 232 242 301 509 659 686 791 796 860 898 902 910 944 1001 1062 1072 1092 1214 1274 1318 1362 1467 1551 2891 2941 3072 3102 3132 3136"}}, "run_times": ["a search for a fragment's poses with the learned potential PET-MAD (101 atoms): 546 s on 16 vCPUs (AMD EPYC).", "a search for a step's saddles with the learned potential PET-MAD (102 atoms): 4,562 s on 16 vCPUs (AMD EPYC).", "rev-vdW-DF2 search for a saddle and its ends in our DFT code, with the learned potential PET-MAD choosing the steps (102 atoms): 2,079 s on 16 vCPUs (AMD EPYC).", "rev-vdW-DF2 relaxation of a slab in our DFT code (90 atoms): 52 s on 16 vCPUs (Intel Xeon).", "rev-vdW-DF2 single point on a slab in our DFT code, with a search for lower electronic states, 3 runs (90 to 102 atoms): 31 to 635 s each on 16 vCPUs (AMD EPYC, Intel Xeon).", "r²SCAN+rVV10 single point on a slab in our DFT code, with a search for lower electronic states, 2 runs (90 to 102 atoms): 119 to 498 s each on 16 vCPUs (AMD EPYC, Intel Xeon).", "optB88-vdW single point on a slab in our DFT code, with a search for lower electronic states, 2 runs (90 to 102 atoms): 33 to 122 s each on 16 vCPUs (AMD EPYC, Intel Xeon).", "RPBE single point on a slab in our DFT code, with a search for lower electronic states, 2 runs (90 to 102 atoms): 44 to 45 s each on 16 vCPUs (AMD EPYC).", "rev-vdW-DF2 relaxation of a held top in our DFT code, with the learned potential PET-MAD choosing the steps (102 atoms): 59 s on 16 vCPUs (AMD EPYC).", "rev-vdW-DF2 force constants of an adsorbate by finite differences in our DFT code, 2 runs (102 atoms): 597 to 688 s each on 16 vCPUs (AMD EPYC)."]}